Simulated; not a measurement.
{"formula": "HfPd7P2", "space_group": "I4/mmm", "property": "electric field gradients and quadrupole couplings", "method": {"name": "r²SCAN", "program": "dft", "known_error": "In our tests on 74 crystals, 83 quadrupole couplings of various elements lay typically 10% from the measured ones, and within 25% four times in five, though small ones can be far off."}, "notes": ["The gradients are for atoms at rest. Vzz is the tensor's principal value of largest size. A coupling is the size of eQVzz/h, for the isotope's tabulated quadrupole moment Q (Stone, IAEA, INDC(NDS)-0833, 2021). A site's number counts its element's sites in the structure's order.", "Spin–orbit coupling is left out, which can move the gradients at and beside Hf. In our tests it moved some heavy elements' by next to nothing, and Bi's in Bi₂Se₃ by over half."], "caution": "Some of these results are doubtful; see the notes after them.", "values": {"sites": {"Hf": {"Vzz_1e21_V_per_m2": -1.39, "asymmetry": 0.0, "Vzz_axis": "along c", "isotope": "177Hf", "quadrupole_coupling_size_MHz": 113, "highest_NQR_line_MHz": 24.3}, "Pd1": {"Vzz_1e21_V_per_m2": null}, "Pd2": {"Vzz_1e21_V_per_m2": null}, "Pd3": {"Vzz_1e21_V_per_m2": null}, "P": {"Vzz_1e21_V_per_m2": 2.11, "asymmetry": 0.0}}}, "structure": {"cell": {"a": 4.001, "c": 19.327}, "sites": [["Hf", "2a", 0, 0, 0], ["Pd", "2b", 0, 0, 0.5], ["Pd", "4d", 0, 0.5, 0.25], ["Pd", "8g", 0, 0.5, 0.1035], ["P", "4e", 0, 0, 0.3242]], "relaxed_in": "r²SCAN", "starting_structure": "a calculated one from the Alexandria database"}, "ground_state": {"method": "r²SCAN", "program": "dft", "energy_above_hull_meV_per_atom": 16, "magnetic_order": "none"}, "notes_on_the_results": {"notes": ["In 10²¹ V/m², Vzz comes out as −6.56 (asymmetry 0.00) at Pd1, +1.5 (asymmetry 0.00) at Pd2 and +1.87 (asymmetry 0.63) at Pd3. That isn't given as a value, since it's what is left of large parts that cancel, on which our codes have disagreed.", "At P, a coarser mesh of k-points may change the gradient by up to a quarter, or by 0.04 × 10²¹ V/m² where it is small."]}, "run_times": {"this_property": ["r²SCAN single point with electric field gradients, 2 runs (10 atoms): 13 s (1,600 k-points) and 18 s (2,700 k-points) on 16 vCPUs (AMD EPYC)."]}}